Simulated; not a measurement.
{"formula": "V4SiSe4S4", "space_group": "F-43m", "property": "surface energy and band edges", "of": {"face": "(2 1 0)", "termination": "Se (out of VSe), with S (out of SeS2) at 0.12 Å, V at 0.40 Å, SeS (out of SeS2) at 1.21 Å, V (out of VSe) at 1.34 Å and Si at 1.78 Å beneath it as cut"}, "method": {"name": "r²SCAN on a slab, with HSE06 for the band edges that are marked so", "program": "dft", "known_error": "Magnets with a gap are untested, and on ten faces of other crystals ionisation energies were on average 0.8 eV too low in r²SCAN and 0.4 eV off in HSE06, and up to 1.7 and 1.1 too low."}, "notes": ["Those differ slightly, which adds to the error of any difference between the runs, and can by itself fail a check.", "The slab was started in the crystal's magnetic order, and no other was tried at the face.", "The moments are sizes, for each element's outermost atoms, however deep those lie. Each is within a sphere whose radius is about 0.4 of its atom's shortest bond, so a change in that bond at the face changes the value by that alone.", "The cut isn't flat, but goes round some atoms.", "The cut breaks 10.6 V–Se (2.70 to 2.71 Å) bonds per nm², for the two new faces together.", "The slab's atoms weren't shaken in DFT, so any distortion that orders the orbitals at the face may have been missed. In our tests with a U on six faces whose ions have a choice of orbitals, shaking lowered two surface energies, by 12 and 23%.", "The slab is bare and stoichiometric. A learned potential (PET-OMat) chose its cut and starting positions, from which r²SCAN relaxed it, with its middle held. A reconstruction may have been missed.", "The remaining notes are on the crystal's structure and ground state.", "r²SCAN can choose the wrong magnetic order, or give one to a crystal that really has none."], "caution": "Some of these results are doubtful; see the notes after them.", "structure": {"cell": {"a": 10.074}, "sites": [["V", "16e", 0.3971, 0.3971, 0.3971], ["Si", "4a", 0, 0, 0], ["Se", "16e", 0.1323, 0.1323, 0.1323], ["S", "16e", 0.6234, 0.6234, 0.6234]], "relaxed_in": "r²SCAN", "starting_structure": "a calculated one, made by putting other elements into a structure from the Materials Project or the Crystallography Open Database and relaxing it with the learned potential PET-OMat", "slab": {"atoms": 130, "thickness_A": 22.5, "surface_cell": {"a": 10.03, "b": 12.39, "gamma": 66.1}}}, "values": {"surface_energy_J_per_m2": 0.45, "ionisation_energy_eV": 5.33, "electron_affinity_eV": 5.05, "ionisation_energy_hse06_eV": 5.89, "electron_affinity_hse06_eV": 4.47, "gap_at_face_eV": 0.28, "tensile_surface_stress_averaged_over_directions_N_per_m": 0.7, "outer_atoms_move_out_from_slab_middle_A": {"Se": -0.02}, "moment_within_spheres_of_topmost_atoms_μB": {"V": 0.84}, "their_moment_within_spheres_in_the_crystal_μB": {"V": 1.35}}, "ground_state": {"method": "r²SCAN", "program": "dft", "energy_above_hull_meV_per_atom": 25, "magnetic_order": "antiferromagnetic", "kind_of_order_is_decided_in_this_method": false}, "notes_on_the_results": {"notes": ["In HSE06 the crystal and the slab may have their open shells in different states, so its band edges are less sure.", "The remaining notes are on the crystal's structure and ground state.", "The magnetic order is undecided, since the states that were compared may fill their orbitals differently.", "In its magnetic order, a distortion strains the crystal by up to 0.9% and shifts atoms by up to 0.02 Å, which is averaged out in the structure that is given.", "Calculated moments can open a gap as narrow as this crystal's in one that is really a metal, as r²SCAN's do in TaSe₂, though a real gap may also be wider."]}, "run_times": {"this_property": ["The learned potential PET-OMat, first guess at the structure, which DFT may not use (26 atoms): 10 s on 4 vCPUs (Intel Xeon).", "The learned potential PET-OMat, screening and relaxations of candidate slabs, 4 runs: from 68 s (at most 96 atoms, 1 face) to 3.2 min (at most 180 atoms, 2 faces) on 16 vCPUs (AMD EPYC), summing to 8.8 min.", "r²SCAN relaxation in a fixed cell, 5 runs (spin-polarised, cell with vacuum): from 60 s (52 atoms, 16 k-points, 6 steps) to 11 min (130 atoms, 9 k-points, 6 steps) on 16 vCPUs (AMD EPYC), summing to 22 min.", "r²SCAN single point, 12 runs (spin-polarised): from 16 s (26 atoms, 4×4×4 k-mesh) to 5.2 min (130 atoms, 9 k-points, cell with vacuum) on 16 vCPUs (AMD EPYC), summing to 16 min.", "r²SCAN single point with band energies, 3 runs (spin-polarised, cell with vacuum): from 1.9 min (78 atoms, 16 k-points, bands at 10 k-points) to 11 min (130 atoms, 9 k-points, bands at 10 k-points) on 16 vCPUs (AMD EPYC), summing to 17 min.", "r²SCAN single point with band energies, 2 runs (26 atoms, bands at 1 k-point, spin-polarised): 25 s (18 k-points) and 30 s (32 k-points) on 4 vCPUs (AMD EPYC).", "HSE06 single point with band energies (26 atoms, 18 k-points, bands at 3 k-points, spin-polarised): 52 s on 16 vCPUs (AMD EPYC).", "HSE06 single point with band energies (26 atoms, 18 k-points, bands at 3 k-points, spin-polarised): 90 s on 32 vCPUs (AMD EPYC).", "PBEsol+U single point, 3 runs (26 atoms, 4 k-points, spin-polarised): 13 to 72 s each on 4 vCPUs, summing to 1.9 min.", "PBEsol+U search for the lowest filling of the orbitals (26 atoms, 4 k-points, spin-polarised, light settings): 5.5 min on 4 vCPUs (Intel Xeon 6975P-C).", "PBEsol+U single point (26 atoms, 4 k-points, spin-polarised): 19 s on 4 vCPUs (Intel Xeon 6975P-C).", "HSE06 single point, 2 runs (52 atoms, spin-polarised, cell with vacuum): 16 min (9 k-points) and 17 min (6 k-points) on 16 vCPUs (AMD EPYC).", "HSE06 single point (78 atoms, 4 k-points, spin-polarised, cell with vacuum): 9.9 min on 32 vCPUs (Intel Xeon).", "r²SCAN relaxation in a fixed cell (52 atoms, 12 k-points, spin-polarised, cell with vacuum, 6 steps): 21 min on 16 vCPUs (AMD EPYC).", "Together these used 38 vCPU-hours.", "These runs were for 3 cuts of its faces together."]}}